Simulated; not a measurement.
{"property": "formation energy and charge levels of a defect in a 2D semiconductor or insulator", "host": "monolayer MoSe₂ (2H)", "formula": "MoSe2", "defect": "Pb on a site of Se", "symbol": "Pb_Se", "series": ["Atoms on a site of Se, in monolayer MoSe₂, with what is put in changing", "Monolayers with Pb on the site of an anion, with the host changing"], "method": "Plane-wave PAW DFT in our DFT code, on a free-standing monolayer that repeats only in its plane, with no symmetry and no vibrations. r²SCAN+rVV10 made 67 rough relaxations in a cell of 48 sites at one k-point, from different sites, remade bonds, random moves and net spins, and from the lowest neutral shapes among 120 relaxations in the learned potential PET-MAD and in another. r²SCAN+rVV10 relaxed the lowest few at each charge in the main cell of 108 sites at Γ, and HSE06, which has no dispersion here, relaxed the lowest few of those, and each charge's shape at the next. r²SCAN+rVV10 also tried HSE06's lowest. rev-vdW-DF2 relaxed only r²SCAN+rVV10's lowest, or failing that HSE06's. Each of these three functionals has its own lattice, which is held. Forces were brought under 0.025 eV/Å. The charges from −2 to +2 were tried. The screened hybrid is a single point on HSE06's structure. It is r²SCAN with a share of exact exchange that follows the sheet's calculated screening, from 6% at short range to 100% at long range. Spin–orbit coupling is only in the values that name it, which are single points with any moment along the normal. Each listed charge's lowest state in the main cell was tested by our DFT code's search for lower electronic states. A charged cell is corrected to a lone defect by our own form of the dielectric-slab correction (after Komsa and others, Phys. Rev. X 4, 031044), with r²SCAN+rVV10's static polarisabilities and the far atoms' potentials.", "lab_check_and_known_error": "This kind missed its lab check for levels, sites and ionisation energies, and passed it for the type of doping. The levels were measured by tunnelling in Mo and W dichalcogenides on substrates, while these sheets are free, and are themselves uncertain by 0.1 to 0.35 eV. With spin–orbit shifts added, HSE06's one-electron levels missed 21 measured depths by 0.30 eV on average (14% of the gap, against a mark of 10%), mostly by being shallower, and ordered 87% of clearly different pairs rightly. Its charge transition levels missed 12 by 0.29 eV (15%), the screened hybrid's by 0.27 (14%), and both ordered only 55% rightly. HSE06 had the measured type of doping in 24 of 26 cases, and the site, shape or spin in 10 of 14, some of them measured on thicker crystals, and two hosts' ionisation energies missed by 3% on average. Before doubtful measurements were set aside those were 25 of 29, 10 of 15 and, for three hosts, 6%. No formation energy was checked against a measurement. In r²SCAN+rVV10, and mostly in Mo and W dichalcogenides, a cell about twice as large moved formation energies and levels by 0.02 eV on average (under 1% of the mean energy or gap), though a shallow carrier's can move by 0.2. In that functional VASP repeated 49 formation energies to 0.02 eV on average (0.7% of their mean size), and 99 levels to under 0.01 eV (0.3% of the gap). In 59 cases from across this kind, a search with three times the starts found an HSE06 state that was over 0.1 eV lower (4% of a typical gap) at 10 of 195 charges, by up to 0.85 eV, though at none in a Mo or W dichalcogenide.", "definitions": "A defect counts as named while its guests stay near their sites and no other atom leaves its own by most of a bond. Other defects of the same atoms, such as swaps, weren't searched in full. Charge transition levels are thermodynamic, between the lowest shapes and spins found at each charge, and include the weakly screened energy of charging a sheet in vacuum. Of the band gaps, only the screened hybrid's and G₀W₀'s have that energy too, so a level just beyond another method's edge (a negative depth) can be inside a free sheet's gap. The screened hybrid's depths can be a few tenths of an eV too large, as its gap is mostly wider than G₀W₀'s and lacks spin–orbit coupling. A substrate or a dielectric would narrow the gap, and make donors and acceptors shallower. A carrier spreads over the cell if its mean weight on the outer half of the atoms is over 60% of that on all. A charge that is only such a carrier isn't counted, and a method that doesn't hold a charge has no value for its levels. A defect that is positive at mid-gap acts as a donor, and one that is negative as an acceptor, while a neutral one may still be a deep trap. There two charges are given where a level lies within 0.1 eV, and a neutral defect's spread carrier counts as given up. The screening length is 2π times the in-plane polarisability. One-electron levels are Kohn–Sham eigenvalues above that method's valence band, aligned by the far atoms with no charge correction. They're among the ten bands on either side of the last filled one, less those that spread over the cell. Without spin or spin–orbit coupling each holds two electrons. HSE06's solid reservoirs have r²SCAN+rVV10's cells, which are scaled to its own minimum unless they hold layers, chains or molecules. In a limit that is rich in one of the host's elements, the monolayer sets the other's, and no further compound is considered. A method in which the monolayer is unstable against its elements has no such limits. Heights count from the bent sheet, and nearest atoms are in Å from the defect's middle, with z along the normal. Moments are Hirshfeld's. A small v is a vacancy.", "notes": ["In HSE06 the level to the charge +2 lies well inside the valence band, and isn't listed."], "host_values": {"lattice_constants_Å": {"HSE06": [3.281], "r²SCAN+rVV10": [3.304], "rev-vdW-DF2": [3.304]}, "bonds_in_HSE06_Å": {"Mo–Se": [2.51]}, "band_gap_eV": {"HSE06": 1.98, "screened hybrid": 2.44, "r²SCAN+rVV10": 1.57, "rev-vdW-DF2": 1.49, "r²SCAN+rVV10 with spin–orbit coupling": 1.46, "G₀W₀ from r²SCAN, on HSE06's structure": 2.18}, "valence_band_from_the_vacuum_eV": {"HSE06": -5.72, "screened hybrid": -5.99, "r²SCAN+rVV10": -5.58, "rev-vdW-DF2": -5.53, "r²SCAN+rVV10 with spin–orbit coupling": -5.48}, "static_screening_length_in_r²SCAN+rVV10_Å": 49.5, "carriers_trapped_by_the_perfect_sheet": {"about": "In the same cells and methods, the sheet with no defect was searched for a pair of holes or of electrons that traps itself, from joined atoms and broken bonds, and in HSE06 for a single carrier, from a few distortions. A positive depth means that they are lower trapped than in the band, and a negative one that the state is metastable. No barrier to trapping was calculated, and none of this was checked against a measurement.", "states": [{"carriers": "an electron", "structure_in_HSE06": "No bond is made or broken. The largest moment is 0.53 μB, on Mo.", "transition": "(0/-1)", "below_the_conduction_band_eV": {"HSE06": -0.29, "screened hybrid": -0.07}}]}, "formation_energy_eV_per_formula_unit": {"HSE06": -2.31, "r²SCAN+rVV10": -2.05, "rev-vdW-DF2": -1.85}}, "formation_energy_when_neutral_eV": {"from fcc Pb and solid Se (P3_121)": {"HSE06": 2.55, "r²SCAN+rVV10": 2.55, "rev-vdW-DF2": 2.54}, "on the two limits": "They are lower bounds, since a guest's own compounds with the host's elements may form first, which can raise them by several eV.", "Mo-rich, with Pb from fcc Pb": {"HSE06": 1.4, "r²SCAN+rVV10": 1.52, "rev-vdW-DF2": 1.61}, "Se-rich, with Pb from fcc Pb": {"HSE06": 2.55, "r²SCAN+rVV10": 2.55, "rev-vdW-DF2": 2.54}}, "charge_with_the_Fermi_level_at_mid_gap": {"HSE06": "0", "screened hybrid": "0", "r²SCAN+rVV10": "0", "rev-vdW-DF2": "0"}, "charges_stable_within_the_gap": {"HSE06": [1, 0, -1], "screened hybrid": [1, 0, -1]}, "charge_transition_levels": [{"transition": "(+1/0)", "from_the_vacuum_eV": {"HSE06": -5.44, "screened hybrid": -5.43, "r²SCAN+rVV10": -5.45, "rev-vdW-DF2": -5.37, "r²SCAN+rVV10 with spin–orbit coupling": -5.44}, "above_the_valence_band_eV": {"HSE06": 0.28, "screened hybrid": 0.56, "r²SCAN+rVV10": 0.13, "rev-vdW-DF2": 0.16, "r²SCAN+rVV10 with spin–orbit coupling": 0.04}, "below_the_conduction_band_eV": {"HSE06": 1.69, "screened hybrid": 1.88, "r²SCAN+rVV10": 1.44, "rev-vdW-DF2": 1.33, "r²SCAN+rVV10 with spin–orbit coupling": 1.43}}, {"transition": "(0/-1)", "from_the_vacuum_eV": {"HSE06": -4.29, "screened hybrid": -4.3, "r²SCAN+rVV10": -4.37, "rev-vdW-DF2": -4.45, "r²SCAN+rVV10 with spin–orbit coupling": -4.41}, "above_the_valence_band_eV": {"HSE06": 1.43, "screened hybrid": 1.69, "r²SCAN+rVV10": 1.21, "rev-vdW-DF2": 1.09, "r²SCAN+rVV10 with spin–orbit coupling": 1.07}, "below_the_conduction_band_eV": {"HSE06": 0.55, "screened hybrid": 0.75, "r²SCAN+rVV10": 0.36, "rev-vdW-DF2": 0.41, "r²SCAN+rVV10 with spin–orbit coupling": 0.39}}, {"transition": "(-1/-2)", "from_the_vacuum_eV": {"HSE06": -3.46, "screened hybrid": -3.46, "r²SCAN+rVV10": -3.53, "rev-vdW-DF2": -3.59, "r²SCAN+rVV10 with spin–orbit coupling": -3.52}, "above_the_valence_band_eV": {"HSE06": 2.26, "screened hybrid": 2.53, "r²SCAN+rVV10": 2.05, "rev-vdW-DF2": 1.94, "r²SCAN+rVV10 with spin–orbit coupling": 1.96}, "below_the_conduction_band_eV": {"HSE06": -0.28, "screened hybrid": -0.09, "r²SCAN+rVV10": -0.48, "rev-vdW-DF2": -0.45, "r²SCAN+rVV10 with spin–orbit coupling": -0.5}, "notes_on_the_results": {"caution": ["In HSE06 and the screened hybrid the perfect sheet's own level for trapped electrons is deeper than this one or within 0.2 eV of it, so in this step the defect holds them little better, if at all."]}}], "agreement_of_the_methods": "HSE06, r²SCAN+rVV10 and rev-vdW-DF2 agree on the sign of the formation energy from the elements, and span 0.01 eV, or 0% of the largest. HSE06, screened hybrid, r²SCAN+rVV10 and rev-vdW-DF2 agree on its charge at mid-gap. From the vacuum, the 4 functionals' (+1/0) levels span 0.08 eV, or 4% of HSE06's gap. From the vacuum, the 4 functionals' (0/-1) levels span 0.16 eV, or 8% of HSE06's gap. From the vacuum, the 4 functionals' (-1/-2) levels span 0.13 eV, or 7% of HSE06's gap.", "states": [{"charge": 1, "method": "HSE06", "net_spin_μB": 1, "structure": "One Pb lies 0.84 Å outwards and 0.06 Å sideways from a site of Se, with 3 Mo at 3.14 Å.", "largest_moments_μB": ["Mo 0.49", "Mo 0.41", "Mo -0.14", "Pb 0.09"], "Bader_charges_e": ["Pb +0.64"], "one_electron_levels_in_the_gap_eV": {"HSE06": ["0.13: up, filled, 61% on Mo, 31% on Se, 8% on Pb", "0.97: up, empty, 59% on Mo, 27% on Se, 14% on Pb", "1.05: down, empty, 58% on Mo, 27% on Se, 15% on Pb", "1.13: down, empty, 57% on Mo, 27% on Se, 16% on Pb"], "r²SCAN+rVV10 with spin–orbit coupling": ["0.09: filled", "0.47: empty", "0.51: empty", "0.67: empty"]}, "charge_correction_eV": 0.76, "nearest_atoms": ["Pb 0.00 0.00 2.44", "Mo 1.62 0.91 -0.10", "Mo 0.12 -1.82 -0.11", "Mo -1.54 1.00 -0.11", "Se 1.63 2.79 1.60", "Se -1.53 -2.74 1.60", "Se 3.25 0.00 1.61", "Se -3.14 0.04 1.60", "Se 1.69 -2.78 1.61", "Se -1.56 2.84 1.61", "Se 0.04 0.02 -1.78"]}, {"charge": 0, "method": "HSE06", "net_spin_μB": 2, "structure": "One Pb lies 0.73 Å outwards from a site of Se, with 3 Mo at 3.06 Å.", "largest_moments_μB": ["Mo 0.55", "Mo 0.55", "Mo 0.55", "Pb 0.18", "Mo -0.06", "Mo -0.06", "Mo -0.06"], "Bader_charges_e": ["Pb +0.52"], "one_electron_levels_in_the_gap_eV": {"HSE06": ["0.24 (×2): up, filled, 61% on Mo, 30% on Se, 9% on Pb", "1.37 (×2): down, empty, 56% on Mo, 26% on Se, 17% on Pb"], "r²SCAN+rVV10 with spin–orbit coupling": ["0.21: filled", "0.29: filled", "0.75: empty", "0.96: empty"]}, "nearest_atoms": ["Pb 0.00 0.00 2.33", "Mo 0.00 -1.87 -0.09", "Mo -1.62 0.94 -0.09", "Mo 1.62 0.94 -0.09", "Se -1.62 -2.80 1.62", "Se -1.61 2.80 1.62", "Se 1.62 -2.80 1.62", "Se 3.23 -0.01 1.62", "Se 1.61 2.80 1.62", "Se -3.23 -0.01 1.62", "Se 0.00 0.00 -1.73"], "next_states_found": [{"higher_by_eV": {"HSE06": 0.13}, "net_spin_μB": 0, "structure": "One Pb lies 0.73 Å outwards from a site of Se, with 3 Mo at 3.04 (×2) and 3.10 Å. Its moments are opposed (a broken-symmetry state), so this isn't a true gap between multiplets."}, {"higher_by_eV": {"HSE06": 0.21}, "net_spin_μB": 0, "structure": "One Pb lies 0.74 Å outwards and 0.10 Å sideways from a site of Se, with 3 Mo at 3.03 and 3.07 (×2) Å."}]}, {"charge": -1, "method": "HSE06", "net_spin_μB": 1, "structure": "One Pb lies 0.63 Å outwards from a site of Se, with 3 Mo at 2.99 (×2) and 3.00 Å.", "largest_moments_μB": ["Mo 0.56", "Mo 0.34", "Mo -0.12", "Pb 0.07"], "Bader_charges_e": ["Pb +0.37"], "one_electron_levels_in_the_gap_eV": {"HSE06": ["0.50: up, filled, 62% on Mo, 28% on Se, 10% on Pb", "0.61: up, filled, 61% on Mo, 27% on Se, 12% on Pb", "0.79: down, filled, 59% on Mo, 27% on Se, 14% on Pb", "1.56: down, empty, 58% on Mo, 26% on Se, 16% on Pb"], "r²SCAN+rVV10 with spin–orbit coupling": ["0.49: filled", "0.59: filled", "0.69: filled", "1.07: empty"]}, "charge_correction_eV": 0.71, "nearest_atoms": ["Pb 0.00 0.00 2.26", "Mo -0.07 -1.90 -0.06", "Mo -1.69 0.86 -0.05", "Mo 1.65 0.91 -0.05", "Se 1.59 -2.81 1.62", "Se -1.64 2.75 1.63", "Se -1.68 -2.83 1.63", "Se 1.62 2.78 1.64", "Se -3.30 -0.06 1.64", "Se 3.26 -0.02 1.64", "Se -0.02 -0.02 -1.67"]}, {"charge": -2, "method": "HSE06", "net_spin_μB": 0, "structure": "One Pb lies 0.54 Å outwards from a site of Se, with 3 Mo at 2.93 Å.", "Bader_charges_e": ["Pb +0.22"], "one_electron_levels_in_the_gap_eV": {"HSE06": ["0.12: filled, 41% on Mo, 39% on Pb, 20% on Se", "0.91 (×2): filled, 61% on Mo, 26% on Se, 13% on Pb"], "r²SCAN+rVV10 with spin–orbit coupling": ["0.80 (×2): filled", "0.93 (×2): filled"]}, "charge_correction_eV": 2.93, "nearest_atoms": ["Pb 0.00 0.00 2.18", "Mo 0.00 -1.93 -0.03", "Mo -1.67 0.96 -0.03", "Mo 1.67 0.96 -0.03", "Se 0.00 0.00 -1.61", "Se 1.63 2.83 1.65", "Se -1.63 2.83 1.65", "Se 1.64 -2.83 1.65", "Se 3.27 0.00 1.65", "Se -3.27 0.00 1.65", "Se -1.64 -2.83 1.65"]}], "run_times": ["r²SCAN+rVV10 single point in our DFT code (48 atoms): 16 s on 4 vCPUs (AMD EPYC).", "r²SCAN+rVV10 rough relaxations of the search, up to eight in turn, in our DFT code, 18 runs (48 atoms): 29 to 1,050 s each on 4 vCPUs (AMD EPYC 9755).", "relaxations with a learned potential, and not DFT (48 atoms): 2 s on one shared H100.", "relaxations with the learned potential PET-MAD, and not DFT (48 atoms): 81 s on 16 vCPUs (AMD EPYC).", "r²SCAN+rVV10 single point in our DFT code, 7 runs (108 atoms): 37 to 162 s each on 16 vCPUs (AMD EPYC, AMD EPYC 9755, Intel Xeon 6975P-C).", "r²SCAN+rVV10 relaxation in our DFT code, 9 runs (108 atoms): 81 to 681 s each on 16 vCPUs (AMD EPYC 9755, Intel Xeon 6975P-C, Intel Xeon Platinum 8488C).", "HSE06 single point in our DFT code (108 atoms): 18 s on one H200.", "HSE06 relaxation in our DFT code, 11 runs (108 atoms): 12 to 25 s each on one H100.", "HSE06 search for a lower electronic state in our DFT code, 5 runs (108 atoms): 42 to 73 s each on one H100.", "r²SCAN+rVV10 search for a lower electronic state in our DFT code, 6 runs (108 atoms): 407 to 1,607 s each on 16 vCPUs (AMD EPYC 9755, Intel Xeon 6975P-C).", "screened hybrid single point in our DFT code (108 atoms): 23 s on one H200.", "screened hybrid single point with a search for a lower electronic state in our DFT code, 5 runs (108 atoms): 52 to 121 s each on one H100.", "rev-vdW-DF2 single point in our DFT code (108 atoms): 30 s on 16 vCPUs (AMD EPYC).", "rev-vdW-DF2 relaxation with a search for a lower electronic state in our DFT code, 5 runs (108 atoms): 90 to 405 s each on 16 vCPUs (AMD EPYC 9755, Intel Xeon 6975P-C).", "r²SCAN+rVV10 spin–orbit single point in our DFT code (108 atoms): 14 s on one H200.", "r²SCAN+rVV10 spin–orbit single point with a search for a lower electronic state in our DFT code, 5 runs (108 atoms): 19 to 50 s each on one H100."]}